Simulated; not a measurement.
{"formula": "NiFeTa4O12", "space_group": "Cmmm", "property": "magnetic ordering temperature, exchange couplings and magnons", "method": {"name": "r²SCAN+U (U = 2.4 eV on Ni and 2.5 eV on Fe) fit to collinear orders' energies, with a classical Monte Carlo", "program": "The DFT code and UppASD 6.0.2", "known_error": "On oxides and fluorides with a U it was mostly too low, and came within a quarter of the measured ordering temperature for 7 of 9 in our first test but only 1 of 11 in a second, where it gave 0.1 to 2 times the measured one, and it was far too high for a ferromagnetic iodide."}, "notes": ["These values belong to the calculated collinear order, which may well not be the real one, and another order would have others.", "The couplings are from the energies of collinear orders, with the relaxed crystal held. 15 runs were made, in cells of up to 36 atoms. The k-meshes have 24 to 48 points.", "The model leaves out anisotropy, which can hold a collinear order against a small gain.", "The Curie–Weiss temperature is much rougher than an ordering temperature, and can have the wrong sign where couplings compete.", "A coupling's neighbours are the number of such pairs that an atom of its first site has, on average.", "With a U the couplings and magnons may still be too strong. Classical spins order too low, which can hide that in the temperature.", "The values leave out spin–orbit coupling.", "The remaining notes are on the crystal's structure and ground state.", "In our tests on oxides, the gap in r²SCAN with a U missed measured ones by 0.5 eV on average, and was about as often too wide as too narrow.", "r²SCAN+U can choose the wrong magnetic order, or give one to a crystal that really has none."], "caution": "Some of these results are doubtful; see the notes after them.", "structure": {"cell": {"a": 6.704, "b": 6.733, "c": 9.158}, "sites": [["Ni", "2a", 0, 0, 0], ["Fe", "2c", 0.5, 0, 0.5], ["Ta", "4k", 0, 0, 0.3296], ["Ta", "4l", 0, 0.5, 0.1676], ["O", "4h", 0.189, 0, 0.5], ["O", "4i", 0, 0.3107, 0], ["O", "8n", 0, 0.2935, 0.32], ["O", "8o", 0.2033, 0, 0.1745]], "relaxed_in": "r²SCAN+U (U = 2.4 eV on Ni and 2.5 eV on Fe)", "starting_structure": "a guess, made by putting other elements into another crystal's structure, and relaxing or resizing it with learned potentials"}, "values": {"neel_temperature_K": null, "mean_field_temperature_K": null, "curie_weiss_temperature_K": -9.8, "model_keeps_the_order": false, "magnon_bandwidth_meV": null, "mean_spins_with_what_they_induce_μB": {"Ni": 2.0, "Fe": 4.0}, "chief_couplings": [{"pair": "Ni–Ni", "distance_Å": 4.75, "neighbours": 4, "spins": "half opposed", "J_meV": 0.03}, {"pair": "Ni–Ni", "distance_Å": 6.7, "neighbours": 2, "spins": "opposed", "J_meV": -1.74}, {"pair": "Fe–Fe", "distance_Å": 4.75, "neighbours": 4, "spins": "half opposed", "J_meV": 0.06}, {"pair": "Fe–Fe", "distance_Å": 6.7, "neighbours": 2, "spins": "opposed", "J_meV": -1.94}, {"pair": "Ni–Fe", "distance_Å": 5.68, "neighbours": 4, "spins": "half opposed", "J_meV": 0.19}, {"pair": "Ni–Fe", "distance_Å": 5.68, "neighbours": 4, "spins": "half opposed", "J_meV": 0.13}]}, "ground_state": {"method": "r²SCAN+U", "program": "dft", "energy_above_hull_meV_per_atom": 1, "magnetic_order": "antiferromagnetic"}, "notes_on_the_results": {"notes": ["They are fitted to E = −Σ J e·e over pairs of unit vectors, so a positive J favours parallel spins. There are 7 couplings, out to 9.2 Å, which take in those of longer bonds. Of the couplings, 1 is too small to tell from none, and taken as none. The fit has no separate term for 5 bonds within that reach, the shortest at 6.73 Å, so their couplings are either missing or taken in by others. The fit misses the energies by 0.00 meV per spin, where those energies span 4.2 meV per spin.", "All of one atom's couplings add up to: Ni +3.48, Fe +3.88 meV. In such a sum each counts as positive where it favours this order. In the model, parallel spins lie 2.9 meV per spin above this order, with the structure held.", "Cooled in UppASD, the model ends in a spiral or canted state, 0.38 meV per spin below this order. That gain is 17.0% of the cooled state's energy. In that state the Ni–Fe pairs at 5.68 Å that are opposed in this order have a mean cosine of +0.50, and the Ni–Fe pairs at 5.68 Å that are parallel in this order have a mean cosine of +0.50.", "In a classical Monte Carlo (UppASD) the cooled state orders at 8.4 K, against 17 K in mean field. Since that state isn't the collinear order that was calculated, neither of its temperatures is given as a value.", "With the same couplings, quantum spins that all had one S would have mean-field and Curie–Weiss temperatures (S + 1)/S times as large as these classical ones. But the model's moments differ in size, and if the real spins do too, no such factor holds."]}, "run_times": {"this_property": ["r²SCAN+U single point, 6 runs (36 atoms, 24 k-points, spin-polarised): 16 to 22 s each on 16 vCPUs (AMD EPYC), summing to 1.8 min.", "r²SCAN+U single point, 9 runs (spin-polarised): from 13 s (18 atoms, 48 k-points) to 70 s (36 atoms, 24 k-points) on 4 vCPUs (AMD EPYC), summing to 6.7 min.", "UppASD, classical Heisenberg Monte Carlo temperature scan with the model's ground state (4 spins and 28 couplings per cell, supercells of some thousands of spins): 28 s on 16 vCPUs (Intel Xeon).", "Together these used 63 vCPU-minutes."]}}